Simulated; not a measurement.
{"property": "adsorption energy", "adsorbate": "SiHCl3", "adsorbate_name": "trichlorosilane", "adsorbate_formula": "HCl3Si", "surface": "bare cubic TaN(100), distorted", "series": ["Adsorption of the chlorosilanes on bare cubic TaN(100), distorted, changing the number of Cl"], "definition": "The energy of the slab with one adsorbate, less those of the relaxed clean slab and the free adsorbate, so that a negative one means binding. It has no zero-point, thermal or spin–orbit term.", "method": "Plane-wave PAW DFT, with a dipole correction and Gaussian smearing of 0.2 eV, extrapolated to none. r²SCAN+rVV10 relaxed the slabs at a cutoff of 570 eV with a Γ-centred 3×3 mesh. rev-vdW-DF2 and vdW-DF2 each relaxed the lowest structure and its references again, with no search of its own (so a looser form may be lower in it) and with the slab scaled to its own lattice, at 510 eV (570 for vdW-DF2). The free adsorbate is in a box, at Γ with 0.01 eV of smearing. The DFT code's cutoffs are the middle of a smooth edge, and its single points have its search for lower electronic states. The slab's runs have no spin.", "slab": "The slab was cut from the bulk crystal, with 3 atomic layers. The lowest is held at the bulk's places. The best arrangements from annealing with the learned potential PET-MAD-S were at most 0.01 eV lower in DFT. Its cell has 48 Ta and 48 N, and one adsorbate on one side, which is 0.65 per nm².", "search": "The learned potential PET-MAD with D3 and another learned potential proposed poses from 208 starts and 48 further moves. DFT took a few steps in 11 trials, and went on to relax 3. The search was for the whole molecule, and didn't look for its reactions, whose products may lie much lower. Starts were put in contact, so a barrier may lie between the gas and a structure here.", "known_errors": "Against 5 measured energies of small molecules on RuO₂, IrO₂ and TiN, r²SCAN+rVV10 failed our check. It missed them by 0.47 eV on average (41% of their mean), mostly binding too strongly. The other methods' errors in the energies were 31% in rev-vdW-DF2, 17% in vdW-DF2 and 36% in RPBE. None of those adsorbates had Cl or Si. Against the RPA on its own structures, on Cu, Ru, Mo and TiN, r²SCAN+rVV10 bound molecules more strongly by 0.42 eV on average (44%, in 38 cases), and atoms and radicals by 0.45 eV (12%, in 17). rev-vdW-DF2 did so by 21% and 13%. In 70 random cases, two searches that were at least as thorough as this one differed by over 0.05 eV in five (by up to 1.2 eV, or about 50%), and in a sixth only one of them found a minimum with the molecule whole. So a lower structure is missed in a few per cent or more. In 25 cases, 1.3 to 2 times the area moved the energy by 0.02 eV on average (1%), and 0.19 at most. On ten metallic faces two more held layers moved CO's and O's energies by 0.06 eV on average (2%), and by 0.13 at most. ", "notes": ["Real cubic TaN has vacancies. This perfect, thin slab distorts, which lifts one top N in four and lowers the energy by about 0.17 eV for each top Ta. That pattern is this cell's, not a measured one, and an adsorbate can change it.", "The energies here count from a higher, metastable form."], "doubts": ["Some of these results are doubtful; see the notes after them."], "adsorption_energy_eV": {"r²SCAN+rVV10": -3.04, "rev-vdW-DF2": -2.77, "vdW-DF2": null}, "why_null": {"vdW-DF2": "It didn't keep this form in that functional. It is split into Cl2HSi (bonded to the surface's Ta) and Cl (bonded to the surface's Ta). Within the adsorbate 1 Si–Cl bond opened. Within the slab 1 Ta–N bond formed."}, "agreement": "The 2 functionals agree on the sign. They span 0.27 eV, or 9% of r²SCAN+rVV10's value.", "lower_product_from_another_start": {"about": "So in r²SCAN+rVV10 the whole adsorbate is at best metastable. The barrier to this wasn't calculated and may be high, and other products may lie lower.", "binding": "It is split into Cl2HSi (bonded to the surface's Ta) and Cl (bonded to the surface's Ta). Within the adsorbate 1 Si–Cl bond opened.", "energy_from_the_same_zero_eV": {"r²SCAN+rVV10": -3.64, "rev-vdW-DF2": -3.39, "vdW-DF2": -2.91}}, "in_r²SCAN+rVV10": {"geometry": {"about": "A bond here is a distance within 0.4 Å of the sum of two covalent radii, or 0.3 Å with H.", "binding": "3 of its Cl are each bonded to 1 Ta of the surface; its Si is bonded to 1 Ta of the surface.", "bonds_to_the_surface": {"adsorbate Cl (which had bonds to 1 Si) to surface Ta (which had 5 N among its neighbours)": {"ang": [2.52, 2.52, 2.57], "bond_index_ICOBI": [0.49, 0.47, 0.44]}, "adsorbate Si (which had bonds to 3 Cl and 1 H) to surface Ta (which had 5 N among its neighbours)": {"ang": [2.72], "bond_index_ICOBI": [0.64]}}, "height_of_its_lowest_Cl_over_the_outermost_N_ang": 1.98, "its_most_changed_bonds_free_and_adsorbed_ang": {"Si–Cl": [[2.03, 2.451], [2.03, 2.407], [2.03, 2.393]], "Si–H": [[1.466, 1.488]]}, "largest_move_in_the_slab_but_for_H_ang": {"N": 0.54}, "shortest_distance_to_its_periodic_images_ang": 9.29}, "parts_of_the_energy_eV": {"straining_the_slab": 0.97, "straining_the_adsorbate": 5.23, "joining_the_two_in_those_shapes": -9.24}, "rVV10's_term_within_the_whole_eV": -0.59, "bader_charges_e": {"net_on_the_adsorbate's_atoms": -1.21, "at_its_closest_bonds_before_and_after": {"adsorbate Cl (which had bonds to 1 Si)": [-0.77, -0.69], "adsorbate Si (which had bonds to 3 Cl and 1 H)": [2.97, 1.54], "surface Ta (which had 5 N among its neighbours)": [1.81, 1.97]}}, "dipole_of_the_free_adsorbate_debye": 0.76, "work_function_clean_and_covered_eV": [3.35, 3.93], "d_band_centre_of_the_clean_site_from_the_fermi_level_eV": {"Ta": 0.54}, "vibrations": {"about": "Harmonic and unscaled. The slab is fixed but for atoms bonded to the adsorbate (unless 6.5 or more times as heavy as their partner), so some modes are partly the slab's. The zero-point change is with all of it fixed. The adsorbed list has only modes with over 12% of their kinetic energy on the adsorbate. Modes against the surface are rough, and those under 100 cm⁻¹ aren't listed.", "free_per_cm": [2303, 805, 803, 595, 593, 489, 250, 173, 173], "adsorbed_per_cm": [2175, 787, 696, 282, 270, 263, 239, 219, 216, 203, 176, 165, 164, 159, 151, 149, 142, 131, 127, 117, 107], "change_of_zero_point_energy_on_adsorption_eV": -0.02}, "other_relaxed_structures": [{"binding": "3 of its Cl are each bonded to 1 Ta of the surface; its Si is bonded to 1 N of the surface.", "closest_bonds": ["adsorbate Cl (which had bonds to 1 Si) to surface Ta (which had 5 N among its neighbours), 2.57 Å", "adsorbate Cl (which had bonds to 1 Si) to surface Ta (which had 5 N among its neighbours), 2.59 Å"], "energy_from_the_same_zero_eV": -2.79}], "structure": {"about": "In Å, from the slab's nearest atom, with z along the outward normal.", "cell_ang": [[12.409, 0.0, 0.0], [0.0, 12.409, 0.0], [0.0, 0.0, 26.0]], "adsorbate": ["Si 0.63 -0.50 2.38", "H 0.68 -0.57 3.87", "Cl 2.07 1.43 2.38", "Cl -1.05 1.20 2.41", "Cl -1.37 -1.91 2.37"], "nearest_atoms_of_the_slab": ["N 0.00 0.00 0.00", "Ta -1.42 -1.72 -0.13", "Ta 1.75 1.47 -0.12", "Ta -1.33 1.57 -0.12", "Ta 1.60 -1.43 0.01", "N 0.25 -3.17 0.09", "N 3.36 -0.11 -0.05", "N -2.96 -3.24 -0.01", "N 3.28 3.10 -0.03", "N 0.21 3.10 0.09", "N -3.00 -0.07 -0.08", "N -2.94 3.10 0.02", "Ta 4.93 1.58 -0.16", "Ta -1.25 -4.80 -0.17"]}}, "as_the_other_functionals_relaxed_it": {"rev-vdW-DF2": {"lattice_longer_by_percent": 0.4, "bond_from_its_Cl_to_Ta_ang": 2.52}}, "orbital_levels_from_the_vacuum_eV": {"about": "An empty level within 1.2 eV of the vacuum is left out.", "r²SCAN+rVV10": {"free_adsorbate": {"highest_filled": -8.33}}}, "notes_on_the_results": {"doubts": ["It counts as whole, but has 2 Si–Cl bonds stretched by over 18%, and so has gone part of the way to a reaction."]}, "runs_below": "They are those on the slab with its adsorbate, and any that ran out of memory. The references' had like inputs, and are left out with their warnings. The first steps were stopped after six on purpose, which the DFT code can call a failure.", "run_times": ["run in the DFT code that needed more memory, 18 runs: 126 to 396 s each on 8 vCPUs (AMD EPYC).", "relaxations with a learned potential, and not DFT (101 atoms): 22 s on one shared H100.", "search for poses with the learned potential PET-MAD-S 1.6.0 and D3 (101 atoms): 682 s on 16 vCPUs (AMD EPYC).", "r²SCAN+rVV10 first steps from several poses in the DFT code, 4 runs (101 atoms): 418 to 1,761 s each on 16 vCPUs (AMD EPYC).", "r²SCAN+rVV10 relaxation, 3 runs (101 atoms): 486 to 723 s each on 16 vCPUs (AMD EPYC).", "r²SCAN+rVV10 forces at displaced structures, for vibrations, in the DFT code (101 atoms): 12,917 s on 16 vCPUs (AMD EPYC).", "r²SCAN+rVV10 single point, 3 runs (101 atoms): 606 to 1,314 s each on 16 vCPUs (AMD EPYC).", "rev-vdW-DF2 relaxation, 2 runs (101 atoms): 513 to 531 s each on 16 vCPUs (AMD EPYC).", "rev-vdW-DF2 single point, 2 runs (101 atoms): 152 to 176 s each on 16 vCPUs (AMD EPYC).", "vdW-DF2 relaxation, 2 runs (101 atoms): 890 to 1,147 s each on 16 vCPUs (AMD EPYC).", "vdW-DF2 single point, 2 runs (101 atoms): 215 to 220 s each on 16 vCPUs (AMD EPYC)."]}